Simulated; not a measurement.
{"formula": "RbOs2O6", "space_group": "Fd-3m", "property": "relaxed structure and ground state", "method": {"name": "revPBE+D3", "program": "dft", "in_general": "The crystal is relaxed with density functional theory in a plane-wave PAW code, using revPBE+D3, with spin. That is revPBE, a GGA functional, with the D3(BJ) correction for dispersion forces. DFT starts from a learned potential's guess (PET-MAD or PET-OMat) where that lies near the starting structure, and from the starting structure too where the guess goes far. A few collinear magnetic orders are tried wherever a moment survives, and the relaxation keeps the starting symmetry unless such an order lowers it. All this is at 0 K, for perfectly ordered crystals, without zero-point energy, spin–orbit coupling or a Hubbard U."}, "values": {"volume_Å3_per_atom": 14.66, "density_g_per_cm3": 7.07, "formation_energy_eV_per_atom": -1.113, "band_gap_eV": 0.0, "magnetic_order": "none"}, "structure": {"origin_choice": 2, "cell": {"a": 10.182}, "sites": [["Rb", "8a", 0.125, 0.125, 0.125], ["Os", "16d", 0.5, 0.5, 0.5], ["O", "48f", 0.4346, 0.125, 0.125]], "relaxed_in": "revPBE+D3", "starting_structure": "a measured one from the Crystallography Open Database", "before_relaxation": {"space_group": "Fd-3m", "origin_choice": 2, "cell": {"a": 10.114}, "sites": [["Rb", "8a", 0.125, 0.125, 0.125], ["Os", "16d", 0.5, 0.5, 0.5], ["O", "48f", 0.4332, 0.125, 0.125]]}}, "measured": ["Measured at 300 K: a = 10.114 Å (Galati et al., Journal of Materials Chemistry, 2006; COD 7202515). The relaxed volume is 2.0% larger. In the measured cell, the relaxed fractional coordinates put every atom within 0.02 Å of its measured place."], "notes_on_the_results": {"notes": ["Relaxed RbOs₂O₆: space group Fd-3m, 18 atoms in the primitive cell, 14.66 Å³ per atom, 7.07 g/cm³", "Neighbours: Rb has 18 O (6 at 3.15 and 12 at 3.65 Å). Os has 6 O at 1.92 Å [OsO₆ octahedron]. O has 2 Os at 1.92 Å (139° apart) and 3 Rb (1 at 3.15 and 2 at 3.65 Å). The shortest Os–Os distance is 3.60 Å.", "Formation energy: −1.113 eV per atom, from bcc Rb (space group Im-3m), hcp Os (space group P6_3/mmc) and O₂ molecules.", "Magnetism: no moments. No lower state came from starting with parallel or opposed spins.", "Band gap (revPBE+D3): none, so it is a metal. The density of states at the Fermi level, averaged over about 0.1 eV, is 0.30 per eV per atom."]}, "run_times": {"this_calculation": ["revPBE+D3 single point, 9 runs: from 10 s (18 atoms, 4×4×4 k-mesh, spin-polarised, light settings) to 1.8 min (36 atoms, 32 k-points, spin-polarised, light settings) on 4 vCPUs (Intel Xeon), summing to 6.9 min.", "revPBE+D3 relaxation (18 atoms, 6×6×6 k-mesh, 5 steps): 37 s on 4 vCPUs (Intel Xeon).", "revPBE+D3 single point with band energies (18 atoms, 6×6×6 k-mesh, bands at 47 k-points): 35 s on 4 vCPUs (Intel Xeon).", "s-dftd3, D3 dispersion energies at several volumes (18 atoms): 1 s on 4 vCPUs (AMD EPYC).", "Together these used 32 vCPU-minutes."]}}